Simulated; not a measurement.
{"formula": "HfTaC2", "space_group": "R-3m", "property": "plasma frequency and Fermi velocity", "method": {"name": "r²SCAN", "program": "The DFT code and BoltzTraP2 26.3.1", "known_error": "In our tests on 28 metals, its plasma frequencies missed the measured ones by 13% in the median and were mostly too high, most of all in the magnets Fe and FeSn, at 1.7 and 2.6 times the measured."}, "notes": ["BoltzTraP2 interpolated the bands from 396 irreducible k-points. The sums over the Fermi surface are at 300 K, without spin–orbit coupling. The plasma frequency is Drude's, unscreened. All electrons are taken to have one mean free path λ, which isn't calculated. Correlations that make electrons heavier are left out."], "structure": {"cell": {"a": 3.209, "c": 15.779}, "sites": [["Hf", "3a", 0, 0, 0], ["Ta", "3b", 0, 0, 0.5], ["C", "6c", 0, 0, 0.2468]], "relaxed_in": "r²SCAN", "starting_structure": "a calculated one from the Materials Project"}, "values": {"plasma_frequency_eV": 6.43, "rms_fermi_velocity_1e5_m_per_s": 8.3, "resistivity_times_mean_free_path_1e-16_ohm_m2": 10.2, "lowest_plasma_frequency_eV": 6.31, "highest_plasma_frequency_eV": 6.66, "resistivity_times_mean_free_path_along_best_axis_1e-16_ohm_m2": 9.5, "resistivity_times_mean_free_path_along_worst_axis_1e-16_ohm_m2": 10.6}, "ground_state": {"method": "r²SCAN", "program": "dft", "energy_above_hull_meV_per_atom": 0, "magnetic_order": "none"}, "notes_on_the_results": {"notes": ["The plasma frequency is 6.31 eV in the ab plane and 6.66 along c, with a root mean square of 6.43.", "The resistivity times λ is 10.6 × 10⁻¹⁶ Ω m² in the ab plane and 9.50 along c, with a harmonic mean of 10.2."]}, "run_times": {"this_property": ["r²SCAN single point with band energies, 3 runs (4 atoms, 864 k-points): from 6 s (bands at 169 k-points) to 8 s (bands at 320 k-points) on 4 vCPUs (AMD EPYC), summing to 21 s.", "BoltzTraP2, band interpolation and Boltzmann transport, 2 runs (4 atoms, 6 bands): 10 s (169 irreducible k-points) and 12 s (396 irreducible k-points) on 4 vCPUs (AMD EPYC).", "Together these used 2.9 vCPU-minutes."]}}